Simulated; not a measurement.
{"formula": "SbNSe", "space_group": "P2_1/c", "property": "spin–orbit splittings at the band edges", "method": {"name": "r²SCAN with spin–orbit coupling", "program": "dft", "known_error": "In our tests on 11 semiconductors with no atom heavier than tellurium, r²SCAN's split-off energies were typically 5% under the measured ones (in Carrier and Wei, arXiv:cond-mat/0403409), while its gaps are usually too narrow, and its spin splittings have had only one test against measurement (Sakano et al., arXiv:1205.3005)."}, "notes": ["The bands, and so the gap, were made self-consistent with spin–orbit coupling, with no atom moved.", "The crystal has an inversion, which with time reversal keeps every level twofold, so no band's spins are split.", "Coordinates of k are in the reciprocal axes of the conventional cell.", "The remaining notes are on the crystal's structure and ground state.", "The gap in r²SCAN+rVV10 is typically 20 to 30% too narrow, by our tests.", "With spin–orbit coupling a gap in r²SCAN+rVV10 is usually too narrow, so it needn't be nearer the real one than the gap without."], "values": {"r²SCAN_gap_without_the_coupling_eV": 1.4, "r²SCAN_gap_with_the_coupling_eV": 1.3, "valence_top_at": "zone-boundary point k = (0, 0.5, 0.5)", "conduction_bottom_at": "Γ", "valence_spin_splitting_meV": 0, "valence_spin_splitting_coefficient_α_eV_Å": 0, "conduction_spin_splitting_meV": 0, "conduction_spin_splitting_coefficient_α_eV_Å": 0}, "structure": {"cell": {"a": 8.624, "b": 5.046, "c": 8.933, "beta": 98.01}, "sites": [["Sb", "4e", 0.0934, 0.1711, 0.4165], ["N", "4e", 0.4947, 0.1062, 0.0108], ["Se", "4e", 0.171, 0.6919, 0.7288]], "relaxed_in": "r²SCAN+rVV10", "starting_structure": "a calculated one from the Open Quantum Materials Database"}, "ground_state": {"method": "r²SCAN+rVV10", "program": "dft", "energy_above_hull_meV_per_atom": 90, "magnetic_order": "none"}, "notes_on_the_results": {"notes": ["Without the coupling, neither edge is a threefold level that lies clear of the other bands, so no split-off energy is given."]}, "run_times": {"this_property": ["r²SCAN single point, 2 runs (12 atoms): 7 s (24 k-points) and 23 s (120 k-points) on 4 vCPUs (AMD EPYC).", "r²SCAN single point with band energies (12 atoms, 24 k-points, bands at 69 k-points): 10 s on 16 vCPUs (AMD EPYC).", "r²SCAN single point with band energies, 5 runs (12 atoms, 24 k-points): from 11 s (bands at 10 k-points) to 18 s (bands at 35 k-points) on 4 vCPUs (AMD EPYC), summing to 65 s.", "r²SCAN+SOC single point with band energies (12 atoms, 24 k-points, with a search for the band edges over many further k-points): 13 s on 16 vCPUs (AMD EPYC).", "Together these used 12 vCPU-minutes."]}}